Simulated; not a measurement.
{"formula": "Co3(PO4)2·8H2O", "space_group": "C2/m", "property": "band gap", "method": {"name": "HSE06, without phonons or spin–orbit coupling", "program": "dft", "known_error": "In our tests on 44 magnetic insulators of 3d metals, HSE06 missed the measured gap, mostly an edge of absorption, by 0.7 eV on average, and was usually too wide."}, "notes": ["The least direct gap is taken within one spin.", "Excitations within a partly filled d shell can absorb light far below this gap.", "Coordinates of k are in the reciprocal axes of the conventional cell.", "The remaining notes are on the crystal's structure and ground state.", "r²SCAN+U+rVV10 can choose the wrong magnetic order, or give one to a crystal that really has none."], "caution": "The crystal's structure or ground state is in some doubt; see the notes after the results.", "structure": {"cell": {"a": 9.972, "b": 12.962, "c": 4.669, "beta": 104.98}, "sites": [["Co", "2a", 0, 0, 0], ["Co", "4g", 0, 0.3875, 0], ["H", "8j", 0.0343, 0.2145, 0.2795], ["H", "8j", 0.1278, 0.0825, 0.6379], ["H", "8j", 0.1269, 0.2992, 0.4846], ["H", "8j", 0.1905, 0.1299, 0.9549], ["P", "4i", 0.3138, 0, 0.3839], ["O", "4i", 0.156, 0, 0.3765], ["O", "4i", 0.3927, 0, 0.7141], ["O", "8j", 0.1017, 0.1169, 0.8054], ["O", "8j", 0.1009, 0.2702, 0.2833], ["O", "8j", 0.156, 0.4002, 0.7681]], "relaxed_in": "r²SCAN+U+rVV10 (U = 2.3 eV on Co)", "starting_structure": "a calculated one from the Materials Project"}, "values": {"band_gap_eV": 4.24, "gap_type": "between opposite spins", "valence_top_at": "zone-boundary point k = (1, 0, −0.5)", "conduction_bottom_at": "zone-boundary point k = (0.5, 0.5, −0.5)", "least_direct_gap_eV": 4.63, "least_direct_gap_at": "zone-boundary point k = (1, 0, −0.5)", "sizes_of_the_largest_moments_within_atomic_spheres_μB": {"Co": 2.65}}, "ground_state": {"method": "r²SCAN+U+rVV10", "program": "dft", "energy_above_hull_meV_per_atom": 0, "band_gap_eV": 3.11, "magnetic_order": "ferrimagnetic", "kind_of_order_is_decided_in_this_method": false}, "notes_on_the_results": {"notes": ["The valence top is in the minority spin, and the conduction bottom in the other.", "The remaining notes are on the crystal's structure and ground state.", "The magnetic order is undecided, since the lowest states are too close to rank with confidence.", "The gap depends on the order: in r²SCAN+U+rVV10 and on the same k-points, another state, with opposed spins and no net moment, has a gap that is 0.11 eV wider."]}, "run_times": {"this_property": ["HSE06 single point with band energies (37 atoms, 24 k-points, bands at 3 k-points, spin-polarised): 71 s on 16 vCPUs (AMD EPYC)."]}}